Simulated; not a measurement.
{"title": "On ScF₃(100) at its sixfold site, one Sc atom takes 1 CO", "sort": "ligand addition", "process": "A model of a step in thermal atomic layer etching. Materials and reagents are varied systematically, so this pair needn't be a known or workable etch.", "surface": "ScF₃(100) at its sixfold site. The reacting atom is one of the top Sc atoms, chosen for its bonds to F. It starts with 6 F as neighbours, of which 1 F is terminal.", "notation": "Each energy is that of its equation's right side less the left, so it's negative where energy is released. What isn't in square brackets is a gas.", "series": [{"series": "On fluorides and fluorinated surfaces, a metal atom takes 1 CO", "what_changes": "the surface", "here": "ScF₃(100) at its sixfold site"}, {"series": "On ScF₃(100) at its sixfold site, one Sc atom takes 1 of a neutral base", "what_changes": "the ligand", "here": "CO"}, {"series": "On ScF₃(100) at its sixfold site, one Sc atom takes one CO after another", "what_changes": "their number", "here": 1}], "method": {"slab": "The slab was cut from the crystal, at r²SCAN+rVV10's lattice, as a stoichiometric and nonpolar one whose ending the learned potential PET-MAD chose. Both its sides were relaxed in r²SCAN+rVV10 before its lowest atoms were held. For this record DFT relaxed all but the 35 held atoms of the slab's 120 (Sc₃₀F₉₀), in a periodic cell of 12.72 by 12.72 Å at 90° (1.62 nm²) that is 32.5 Å high.", "dft": "Plane-wave PAW DFT in our DFT code, with a cutoff of 570 eV (around which the plane waves fade out), the Γ point alone, Gaussian smearing of 0.02 eV and a dipole correction. Each gas is one molecule in a box, at the same cutoff. Structures were converged on r²SCAN+rVV10's own forces, to 0.03 eV/Å unless a doubt says otherwise, by our optimiser, in which a learned potential only chooses the next point. Each energy is then a single point with a search for lower electronic states, magnetic ones included. The values in HSE06-D3(BJ), rev-vdW-DF2, RPBE and ωB97M-V are such single points on r²SCAN+rVV10's structures, and not those methods' own minima or saddles. RPBE has no dispersion term, so can put a state that dispersion binds, as it does a large adsorbed molecule, far too high.", "search": "Each changed surface was searched with the potential PET-MAD-S 1.6, learned from r²SCAN without spin, with D3(BJ) added, in 144 to 672 relaxations from random starts, short hot dynamics, ligands placed anew and hops of anions. Only forms in which every ligand is whole and bonded to the reacting atom, and no other metal atom has moved by over 1.6 Å, were counted. Those counts include a deeper search, from new starts and with more moves of anions, for the surface without its Sc atom and 3 F. The vacancy was also searched without the limit on moves, which gained 0.1 eV at most. Molecules' shapes and spins were searched with the learned potential OrbMol-v2. DFT relaxed the lowest one or few of each, and its own lowest is given. A lower form may exist.", "crystal": "The bulk crystal is ScF₃ in the space group Pm-3m, relaxed in r²SCAN+rVV10, with a 5×5×5 mesh of k-points."}, "known_errors": ["This sort of step hasn't been checked against measurements on surfaces.", "A search with twice the effort and another seed led DFT to a form of one of the changed surfaces over 0.1 eV lower in 11 of 46 repeated cases (by up to 1.33 eV). Those repeats were made without any deeper search. On halides, slabs with 1.5 to 2.1 times the atoms changed 12 cases' energies by 0.076 eV on average (2.1% of their mean size), and by at most 0.22. VASP, on the same structures and where it found the same total moments, changed 26 cases' energies by 0.035 eV on average (1.3% of their mean size), and by at most 0.18. A finer k-mesh changed 24 cases' energies by 0.007 eV on average (0.2% of their mean size), and by at most 0.08.", "With two or more ligands on the atom, one search alone can miss a far lower form. ", "Molecules and crystals passed our check of the changes between like cases, against measured or tabulated enthalpies, which include the vibrations that these energies lack. r²SCAN+rVV10's mean errors, with their shares of the enthalpies' mean size, were 0.17 eV (5%) for 19 sublimations of halides, 0.10 eV (9%) for 13 gaseous dimers and adducts, 0.31 eV (33%) for 9 gas reactions that each exchange two to four F for Cl (half of it from InF₃ alone) and 0.33 eV (35%) for 4 reactions that form gaseous acetylacetonates. In the first two groups its values mostly lie above the enthalpies. On r²SCAN+rVV10's structures the four shares were 4, 8, 50 and 52% in HSE06-D3(BJ); 11, 10, 39 and 46% in rev-vdW-DF2; 43, 42, 41 and 53% in RPBE; 4, 5, 35 and 24% in ωB97M-V.", "Energies are electronic ones, extrapolated to no smearing, with no zero-point, thermal or entropy terms and no spin–orbit coupling. They hold for this slab and coverage, and the slab's size wasn't varied for this case.", "These are differences between minima. No barrier was calculated, nor any decomposition of the ligands, and each gas is the one written molecule, though some would condense or form larger ones."], "doubts": ["Some of these results are doubtful; see the notes after them."], "values": [{"quantity": "energy to take up the last ligand", "definition": "[the starting surface] + CO → [the surface with 1 CO on its Sc atom]", "eV": {"r²SCAN+rVV10": -0.37, "HSE06-D3(BJ)": -0.21, "rev-vdW-DF2": -0.24, "RPBE": 0.13, "ωB97M-V": -0.38}, "agreement": "The 4 methods with dispersion agree on the sign, and span 0.17 eV, or 46% of r²SCAN+rVV10's value. RPBE, without dispersion, has the opposite sign to r²SCAN+rVV10."}, {"quantity": "energy for the atom to leave with its ligands", "definition": "[the surface with 1 CO on its Sc atom] → [the surface without its Sc atom and 3 F] + ScF₃(CO)", "eV": {"r²SCAN+rVV10": 4.32, "HSE06-D3(BJ)": 4.7, "rev-vdW-DF2": 4.0, "RPBE": 3.62, "ωB97M-V": 4.41}, "agreement": "The 4 methods with dispersion agree on the sign, and span 0.70 eV, or 16% of r²SCAN+rVV10's value. RPBE, without dispersion, has the same sign as r²SCAN+rVV10."}, {"quantity": "energy for the atom to leave as its plain halide", "definition": "[the starting surface] → [the surface without its Sc atom and 3 F] + ScF₃", "eV": {"r²SCAN+rVV10": 4.58, "HSE06-D3(BJ)": 5.08, "rev-vdW-DF2": 4.35, "RPBE": 4.2, "ωB97M-V": 4.59}, "agreement": "The 4 methods with dispersion agree on the sign, and span 0.73 eV, or 16% of r²SCAN+rVV10's value. RPBE, without dispersion, has the same sign as r²SCAN+rVV10."}, {"quantity": "energy of the whole removal from this site", "definition": "[the starting surface] + CO → [the surface without its Sc atom and 3 F] + ScF₃(CO)", "eV": {"r²SCAN+rVV10": 3.95, "HSE06-D3(BJ)": 4.49, "rev-vdW-DF2": 3.76, "RPBE": 3.75, "ωB97M-V": 4.03}, "agreement": "The 4 methods with dispersion agree on the sign, and span 0.73 eV, or 18% of r²SCAN+rVV10's value. RPBE, without dispersion, has the same sign as r²SCAN+rVV10."}, {"quantity": "energy of the whole removal from the bulk crystal", "definition": "[one Sc atom's share of the bulk crystal] + CO → ScF₃(CO)", "eV": {"r²SCAN+rVV10": 3.14, "HSE06-D3(BJ)": 3.11, "rev-vdW-DF2": 2.68, "RPBE": 2.03, "ωB97M-V": 3.22}, "agreement": "The 4 methods with dispersion agree on the sign, and span 0.54 eV, or 17% of r²SCAN+rVV10's value. RPBE, without dispersion, has the same sign as r²SCAN+rVV10."}], "notes": ["In the search for the surface with 1 CO on its Sc atom, the learned potential met a form 0.46 eV below its own lowest, in which a ligand was no longer bonded to the reacting atom, and which DFT didn't calculate. That form was passed over, so the state may be metastable."], "states": {"about": "All of these are r²SCAN+rVV10's, unless a key names another method. An atom's number is its place in the cell, and a bonded neighbour is any atom within about 1.3 times the sum of the covalent radii. A slab's gap and edges are those of the whole thin slab at its k-points, surface states and underside included, so they aren't the material's own. Where a molecule has no bound empty level, its LUMO is a state of its box. The dipole is the whole cell's, and is positive where its positive end is on top. Numbers differ from state to state. Positions are those of the reacting atom, its ligands and their bonded neighbours, or of the atoms around a vacancy, with the vacuum along +z.", "each": [{"state": "the starting surface", "formula": "Sc₃₀F₉₀", "bonded_neighbours_Å": {"Sc30": "F115 1.83, F93 2.07, F106 2.07, F110 2.07, F92 2.07, F90 2.15"}, "bonds_that_tie_it_to_the_surface_Å": {"Sc30": [2.07, 2.07, 2.07, 2.07, 2.15]}, "bader_charges_e": {"Sc30": 2.25}, "gap_eV": {"r²SCAN+rVV10": 5.96, "HSE06-D3(BJ)": 7.66}, "band_edges_from_the_vacuum_eV": {"r²SCAN+rVV10": {"highest_filled": -10.08, "lowest_empty": -4.12}, "HSE06-D3(BJ)": {"highest_filled": -11.18, "lowest_empty": -3.52}}, "dipole_e_Å": 0.01, "positions_Å": "Sc30 0.02 -0.01 16.37; F90 0.09 -0.13 14.22; F92 -1.93 0.63 16.08; F93 -0.62 -1.97 16.28; F106 1.97 -0.67 16.30; F110 0.68 1.93 16.11; F115 -0.08 0.12 18.19"}, {"state": "the surface with 1 CO on its Sc atom", "formula": "Sc₃₀COF₉₀", "other_starts_relaxed_by_dft_lie_higher_by_eV": [0.05, 0.18, 0.19], "bonded_neighbours_Å": {"Sc30": "F92 2.03, F93 2.04, F110 2.04, F90 2.05, F115 2.10, F106 2.23, C121 2.54"}, "bonds_that_tie_it_to_the_surface_Å": {"Sc30": [2.03, 2.04, 2.04, 2.05, 2.1, 2.23]}, "ligands'_bonds_to_metal_atoms_Å": ["CO: C121–Sc30 2.54"], "rise_from_its_starting_place_Å": -0.29, "bader_charges_e": {"Sc30": 2.27, "C121": 1.2, "sum over the ligands": 0.05}, "gap_eV": {"r²SCAN+rVV10": 5.63, "HSE06-D3(BJ)": 7.26}, "band_edges_from_the_vacuum_eV": {"r²SCAN+rVV10": {"highest_filled": -9.49, "lowest_empty": -3.86}, "HSE06-D3(BJ)": {"highest_filled": -10.56, "lowest_empty": -3.3}}, "dipole_e_Å": 0.51, "positions_Å": "Sc30 -0.26 0.11 16.08; F90 0.42 -0.27 14.19; F92 -1.73 0.78 14.85; F93 -0.74 -1.86 16.28; F106 1.84 -0.58 16.36; F110 0.62 1.94 16.25; F115 -1.99 0.59 17.17; C121 0.27 -0.01 18.56; O122 0.50 -0.06 19.66"}, {"state": "CO", "formula": "CO", "bader_charges_e": {"C1": 1.21}}, {"state": "the surface without its Sc atom and 3 F", "formula": "Sc₂₉F₈₇", "other_starts_relaxed_by_dft_lie_higher_by_eV": [0.13, 0.51, 0.78], "bonded_neighbours_Å": {"F88": "Sc20 1.85", "F90": "Sc23 2.02, Sc24 2.17", "F111": "Sc27 1.95, Sc17 2.05", "Sc27": "F111 1.95, F102 2.03, F103 2.04, F97 2.08, F108 2.09, F96 2.12", "Sc21": "F63 1.96, F104 2.03, F92 2.07, F105 2.10, F107 2.10, F91 2.10", "Sc28": "F110 1.83, F106 2.11, F83 2.11, F103 2.11, F99 2.13, F104 2.16", "Sc24": "F72 1.96, F108 2.04, F98 2.06, F91 2.09, F97 2.09, F90 2.17", "Sc17": "F51 1.96, F81 2.00, F82 2.02, F80 2.03, F73 2.05, F111 2.05"}, "gap_eV": {"r²SCAN+rVV10": 5.52, "HSE06-D3(BJ)": 7.12}, "dipole_e_Å": 1.14, "positions_Å": "Sc17 3.83 -1.26 11.92; Sc21 11.31 -4.97 15.66; Sc24 7.96 -2.74 15.91; Sc27 4.99 -1.30 15.62; Sc28 2.59 -4.58 16.35; F88 0.06 -0.02 14.17; F90 8.70 -0.74 16.27; F111 3.99 -1.08 13.96"}, {"state": "ScF₃(CO)", "formula": "ScCOF₃", "bonded_neighbours_Å": {"Sc1": "F2 1.85, F3 1.85, F4 1.85, C5 2.48"}, "bader_charges_e": {"Sc1": 2.13, "F2": -0.73, "F3": -0.73, "F4": -0.73, "C5": 1.19}, "homo_lumo_gap_eV": {"r²SCAN+rVV10": 5.5, "HSE06-D3(BJ)": 7.16}, "positions_Å": "Sc1 7.99 8.39 9.00; F2 6.40 7.83 9.77; F3 9.60 7.76 9.67; F4 7.99 9.91 7.93; C5 7.90 6.80 7.10; O6 7.86 6.08 6.24"}, {"state": "ScF₃", "formula": "ScF₃", "bonded_neighbours_Å": {"Sc1": "F3 1.84, F4 1.84, F2 1.84"}, "bader_charges_e": {"Sc1": 2.16, "F4": -0.72}}]}, "notes_on_the_results": {"doubts": ["In the surface without its Sc atom and 3 F, 3 atoms that lay over 6 Å from the site have moved by over 0.9 Å, so its energy includes a wider rearrangement, and may depend on the cell.", "Against the bulk crystal the vacancy costs 0.81 eV in r²SCAN+rVV10 but 1.38 in HSE06-D3(BJ), so its form may be peculiar to the former."]}, "run_times": ["r²SCAN+rVV10 relaxation in our DFT code, with the learned potential PET-MAD choosing the steps, 15 runs (116 to 122 atoms): 50 to 384 s each on 16 vCPUs (AMD EPYC, Intel Xeon).", "r²SCAN+rVV10 single point in our DFT code, with a search for lower electronic states, 15 runs (116 to 122 atoms): 88 to 355 s each on 16 vCPUs (AMD EPYC, Intel Xeon, Intel Xeon 6975P-C).", "search for low forms with the learned potential PET-MAD and D3(BJ), 5 runs (116 to 122 atoms): 1,601 to 8,216 s each on 16 vCPUs (AMD EPYC, Intel Xeon).", "search for low forms with the learned potential PET-MAD and D3(BJ) (120 atoms): 2,358 s on 32 vCPUs (AMD EPYC).", "rev-vdW-DF2 single point in our DFT code, with a search for lower electronic states, 4 runs (116 to 122 atoms): 53 to 161 s each on 16 vCPUs (AMD EPYC, Intel Xeon).", "RPBE single point in our DFT code, with a search for lower electronic states, 4 runs (116 to 122 atoms): 38 to 118 s each on 16 vCPUs (AMD EPYC, Intel Xeon).", "HSE06-D3(BJ) single point in our DFT code, with a search for lower electronic states, 2 runs (120 to 122 atoms): 21 to 24 s each on one H100.", "ωB97M-V single point in our DFT code, with a search for lower electronic states, 2 runs (116 to 120 atoms): 48 to 54 s each on one H200.", "ωB97M-V single point in our DFT code, with a search for lower electronic states (122 atoms): 80 s on one H100.", "search for a molecule's low forms with the learned potential OrbMol-v2, 3 runs (3 to 6 atoms): 7 to 13 s each on 8 vCPUs (AMD EPYC, Intel Xeon).", "r²SCAN+rVV10 relaxation of a molecule in our DFT code, with the learned potential OrbMol-v2 choosing the steps, 3 runs (2 to 6 atoms): 11 to 34 s each on 16 vCPUs (AMD EPYC, Intel Xeon).", "r²SCAN+rVV10 single point of a molecule in our DFT code, with a search for lower electronic states, 3 runs (2 to 6 atoms): 36 to 114 s each on 8 vCPUs (AMD EPYC, Intel Xeon).", "rev-vdW-DF2 single point of a molecule in our DFT code, with a search for lower electronic states, 3 runs (2 to 6 atoms): 18 to 61 s each on 8 vCPUs (AMD EPYC, Intel Xeon).", "RPBE single point of a molecule in our DFT code, with a search for lower electronic states, 3 runs (2 to 6 atoms): 9 to 36 s each on 8 vCPUs (AMD EPYC, Intel Xeon).", "HSE06-D3(BJ) single point of a molecule in our DFT code, with a search for lower electronic states, 2 runs (2 to 4 atoms): 18 to 24 s each on 8 vCPUs (AMD EPYC).", "ωB97M-V single point of a molecule in our DFT code, with a search for lower electronic states, 2 runs (2 to 4 atoms): 60 to 92 s each on 8 vCPUs (AMD EPYC).", "HSE06-D3(BJ) single point in our DFT code, with a search for lower electronic states (116 atoms): 19 s on one H200.", "HSE06-D3(BJ) single point of a molecule in our DFT code, with a search for lower electronic states (6 atoms): 47 s on 16 vCPUs (Intel Xeon).", "ωB97M-V single point of a molecule in our DFT code, with a search for lower electronic states (6 atoms): 78 s on 16 vCPUs (AMD EPYC).", "HSE06-D3(BJ) single point in our DFT code, with a search for lower electronic states (116 atoms): 559 s on 16 vCPUs (Intel Xeon).", "ωB97M-V single point in our DFT code, with a search for lower electronic states (116 atoms): 2,511 s on 16 vCPUs (Intel Xeon).", "r²SCAN+rVV10 single point of the bulk crystal in our DFT code, with a search for lower electronic states (4 atoms): 5 s on 16 vCPUs (AMD EPYC).", "rev-vdW-DF2 single point of the bulk crystal in our DFT code, with a search for lower electronic states (4 atoms): 4 s on 16 vCPUs (AMD EPYC).", "RPBE single point of the bulk crystal in our DFT code, with a search for lower electronic states (4 atoms): 5 s on 16 vCPUs (AMD EPYC).", "HSE06-D3(BJ) single point of the bulk crystal in our DFT code, with a search for lower electronic states (4 atoms): 13 s on one H200.", "ωB97M-V single point of the bulk crystal in our DFT code, with a search for lower electronic states (4 atoms): 16 s on one H200."]}